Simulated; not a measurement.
{"formula": "MgCu3Zn3", "space_group": "P6_3/m", "property": "electric field gradients and quadrupole couplings", "method": {"name": "r²SCAN", "program": "dft", "known_error": "In our tests on 74 crystals, 83 quadrupole couplings of various elements lay typically 10% from the measured ones, and within 25% four times in five, though small ones can be far off."}, "notes": ["The gradients are for atoms at rest. Vzz is the tensor's principal value of largest size. A coupling is the size of eQVzz/h, for the isotope's tabulated quadrupole moment Q (Stone, IAEA, INDC(NDS)-0833, 2021)."], "caution": "Some of these results are doubtful; see the notes after them.", "structure": {"cell": {"a": 7.087, "c": 4.284}, "sites": [["Mg", "2c", "1/3", "2/3", 0.25], ["Cu", "6h", 0.4694, 0.0897, 0.25], ["Zn", "6h", 0.0236, 0.7887, 0.25]], "relaxed_in": "r²SCAN", "starting_structure": "a calculated one from the Alexandria database"}, "values": {"sites": {"Mg": {"Vzz_1e21_V_per_m2": -0.31, "asymmetry": 0.0, "isotope": "25Mg", "quadrupole_coupling_size_MHz": 1.49, "highest_NQR_line_MHz": 0.448}, "Cu": {"Vzz_1e21_V_per_m2": 1.54, "asymmetry": 0.49, "Vzz_axis": "at right angles to c", "isotope": "63Cu", "quadrupole_coupling_size_MHz": 8.21, "highest_NQR_line_MHz": 4.27}, "Zn": {"Vzz_1e21_V_per_m2": 0.69, "asymmetry": 0.87, "isotope": "67Zn", "quadrupole_coupling_size_MHz": 2.02, "highest_NQR_line_MHz": 0.547}}}, "ground_state": {"method": "r²SCAN", "program": "dft", "energy_above_hull_meV_per_atom": 66, "magnetic_order": "none"}, "notes_on_the_results": {"notes": ["At Cu, a coarser mesh of k-points changes the gradient by 6%.", "By Löwdin's projections, Cu's d orbitals hold 9.83 electrons, and dxy + dx²−y² − (dxz + dyz)/2 − dz² is −0.01, with z along the axis of Vzz. These counts move charge from anions to cations, so they compare only between sites with like neighbours, and to about 0.03 electron. A positive imbalance makes Vzz more positive, but uneven p orbitals, which aren't counted, often outweigh it.", "At Mg and Zn, a coarser mesh of k-points may change the gradient by up to a quarter, or by 0.04 × 10²¹ V/m² where it is small.", "Where the asymmetry is near 1, Vzz's sign and axis say little."]}, "run_times": {"this_property": ["r²SCAN single point with electric field gradients, 2 runs (14 atoms): 14 s (1,215 k-points) and 20 s (588 k-points) on 16 vCPUs.", "r²SCAN single point (14 atoms, 588 k-points): 15 s on 16 vCPUs (Intel Xeon).", "Together these used 13 vCPU-minutes."]}}